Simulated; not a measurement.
{"formula": "Tb4GaSbS9", "space_group": "Aea2", "property": "orbital make-up of the electronic states", "method": {"name": "r²SCAN, with Löwdin's projections of the states", "program": "our DFT code", "known_error": "In our tests on 61 crystals, our DFT code and VASP agreed within 0.05 eV on a centre and 1 point on a share nine times in ten, but another choice of orbitals often changes a share by 10 to 60% of itself, and typically moves a centre by 0.1 eV, or by 0.3 for an early metal's d and 0.7 for a metal's p."}, "notes": ["Our DFT code projects the states on free atoms' orbitals, made orthogonal by Löwdin's method, and our own script averages over energy, so counts and shares are approximate.", "A shell's centre is the mean energy of the middle 80% of its filled states, over all its element's atoms, and its marks are the means around their 10% and 90% points. Its count includes its share of the bonds, so a formally empty shell has one too.", "Energies are from the valence-band top, and states are counted down to −17 eV. A shell may have gaps between its marks, so its centre is a mean and needn't be a level. Weight in a distant band can pull a mark far out, and the centre too.", "The shares of the highest filled and the lowest empty state are means over any states that are degenerate with them. Those within 0.3 eV can differ, since a flatter band nearby can outweigh that state.", "The rest of the states lies in shells that aren't named, such as most elements' outer s, or in no orbital, as between the atoms. Most metals' empty p shells aren't projected on, so their neighbours' counts and shares take in part of that weight.", "The d shell of Tb is wide enough to take in part of the neighbours' states, so its weight in the filled states can be too high.", "These states are calculated without spin–orbit coupling, which would split Sb 5p.", "The remaining notes are on the crystal's structure and ground state.", "Tb is calculated as trivalent, with its 4f electrons held in the core, so their moment and levels are left out. Its PAW file is pslibrary's, regenerated with an added f projector that was set by agreement with VASP.", "The gap in r²SCAN is usually too narrow, but the 4f levels that are left out, above all Pr's and Tb's, can really lie inside a wide gap, and make the real one narrower still.", "The ground state's values with spin–orbit coupling are our DFT code's without it, plus the changes that VASP finds in r²SCAN, since our DFT code can't add it with our PAW files that hold 4f electrons in the core."], "structure": {"cell": {"a": 13.535, "b": 13.895, "c": 14.151}, "sites": [["Tb", "8b", 0.0997, 0.1719, 0], ["Tb", "8b", 0.104, 0.1096, 0.4526], ["Tb", "8b", 0.1857, 0.1661, 0.7187], ["Tb", "8b", 0.1878, 0.3904, 0.4916], ["Ga", "8b", 0.0906, 0.3949, 0.2272], ["Sb", "8b", 0.114, 0.4207, 0.7635], ["S", "4a", 0, 0, 0.0078], ["S", "4a", 0, 0, 0.6349], ["S", "8b", 0.0125, 0.1927, 0.8199], ["S", "8b", 0.0694, 0.2538, 0.5751], ["S", "8b", 0.0816, 0.0941, 0.2561], ["S", "8b", 0.0997, 0.4093, 0.9361], ["S", "8b", 0.1886, 0.3011, 0.1324], ["S", "8b", 0.1972, 0.4867, 0.3154], ["S", "8b", 0.2444, 0.2324, 0.3868], ["S", "8b", 0.2466, 0.0579, 0.0711]], "relaxed_in": "r²SCAN", "starting_structure": "a measured one from the Crystallography Open Database"}, "values": {"filled_shells": {"Tb 5d": {"electrons_per_atom": 1.8, "centre_eV": null, "lower_mark_eV": null, "upper_mark_eV": -0.9}, "Ga 4s": {"electrons_per_atom": 0.9, "centre_eV": -7.49, "lower_mark_eV": -13.0, "upper_mark_eV": -4.3}, "Ga 4p": {"electrons_per_atom": 1.7, "centre_eV": null, "lower_mark_eV": null, "upper_mark_eV": -1.8}, "Sb 5s": {"electrons_per_atom": 1.8, "centre_eV": -7.97, "lower_mark_eV": -13.6, "upper_mark_eV": -1.4}, "Sb 5p": {"electrons_per_atom": 2.4, "centre_eV": null, "lower_mark_eV": null, "upper_mark_eV": -0.9}, "S 3p": {"electrons_per_atom": 4.7, "centre_eV": -2.01, "lower_mark_eV": -4.1, "upper_mark_eV": -0.5}}, "shares_within_0.3_eV_of_the_valence_band_top_percent": {"S 3p": 87, "Tb 5d": 5, "Sb 5p": 3, "Sb 5s": 2, "the rest": 2}, "shares_within_0.3_eV_of_the_conduction_band_bottom_percent": {"Tb 5d": 45, "Sb 5p": 21, "S 3p": 16, "Ga 4s": 4, "Ga 4p": 1, "Sb 5s": 1, "the rest": 12}, "shares_of_the_highest_filled_state_percent": {"S 3p": 85, "Tb 5d": 5, "Sb 5p": 4, "Sb 5s": 3, "the rest": 2}, "shares_of_the_lowest_empty_state_percent": {"Tb 5d": 52, "S 3p": 12, "Ga 4s": 11, "Sb 5p": 11, "Sb 5s": 2, "Ga 4p": 1, "the rest": 12}}, "ground_state": {"method": "r²SCAN", "program": "our DFT code", "energy_above_hull_meV_per_atom": 0, "magnetic_order_without_4f_moments": "none"}, "notes_on_the_results": {"notes": ["Part of Tb 5d lies far down, among the s bands, which pull its lower mark down to −11.6 eV, and can pull its centre too, which comes out at −3.30 eV, so neither is given as a value.", "Part of Ga 4p lies far down, among the s bands, which pull its lower mark down to −12.2 eV, and can pull its centre too, which comes out at −6.08 eV, so neither is given as a value.", "Part of Sb 5p lies far down, among the s bands, which pull its lower mark down to −11.6 eV, and can pull its centre too, which comes out at −3.99 eV, so neither is given as a value."]}, "run_times": {"this_property": ["Our DFT code, r²SCAN single point with density of states (60 atoms, 3×3×3 k-mesh, 144-point k-mesh for the density of states): 10 min on 16 vCPUs (AMD EPYC)."]}}